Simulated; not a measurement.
{"formula": "C8H9BrO2", "space_group": "Pnma", "property": "spin–orbit splittings at the band edges", "method": {"name": "r²SCAN with spin–orbit coupling", "program": "dft", "known_error": "In our tests on 11 semiconductors with no atom heavier than tellurium, r²SCAN's split-off energies were typically 5% under the measured ones (in Carrier and Wei, arXiv:cond-mat/0403409), while its gaps are usually too narrow, and its spin splittings have had only one test against measurement (Sakano et al., arXiv:1205.3005)."}, "notes": ["The bands, and so the gap, were made self-consistent with spin–orbit coupling, with no atom moved.", "The crystal has an inversion, which with time reversal keeps every level twofold, so no band's spins are split.", "Coordinates of k are in the reciprocal axes of the conventional cell.", "The remaining notes are on the crystal's structure and ground state.", "In a crystal of molecules, the gap in r²SCAN+rVV10 was typically 35 to 45% narrower than by G₀W₀ in our tests."], "values": {"r²SCAN_gap_without_the_coupling_eV": 3.74, "r²SCAN_gap_with_the_coupling_eV": 3.74, "valence_top_at": "Γ", "conduction_bottom_at": "zone-boundary point k = (0, 0.5, 0.5)", "valence_spin_splitting_meV": 0, "valence_spin_splitting_coefficient_α_eV_Å": 0, "conduction_spin_splitting_meV": 0, "conduction_spin_splitting_coefficient_α_eV_Å": 0}, "structure": {"cell": {"a": 11.79, "b": 13.254, "c": 4.992}, "sites": [["C", "4c", 0.0651, 0.25, 0.1134], ["C", "4c", 0.4041, 0.25, 0.7915], ["C", "8d", 0.0266, 0.1583, 0.0181], ["C", "8d", 0.0545, 0.6596, 0.1862], ["C", "8d", 0.1704, 0.5615, 0.4796], ["H", "4c", 0.3435, 0.25, 0.954], ["H", "8d", 0.056, 0.0867, 0.0958], ["H", "8d", 0.1373, 0.5944, 0.6643], ["H", "8d", 0.1865, 0.0186, 0.5084], ["H", "8d", 0.249, 0.5998, 0.4225], ["O", "8d", 0.0885, 0.5672, 0.2701], ["Br", "4c", 0.1784, 0.25, 0.3869]], "relaxed_in": "r²SCAN+rVV10", "starting_structure": "a measured one from the Crystallography Open Database"}, "ground_state": {"method": "r²SCAN+rVV10", "program": "dft", "energy_above_hull_meV_per_atom": 241, "magnetic_order": "none"}, "notes_on_the_results": {"notes": ["Without the coupling, neither edge is a threefold level that lies clear of the other bands, so no split-off energy is given."]}, "run_times": {"this_property": ["r²SCAN single point, 2 runs (80 atoms): 16 s (12 k-points) and 21 s (60 k-points) on 16 vCPUs (Intel Xeon).", "r²SCAN single point with band energies, 2 runs (80 atoms, 12 k-points): 9 s (bands at 8 k-points) and 52 s (bands at 37 k-points) on 16 vCPUs.", "r²SCAN+SOC single point with band energies (80 atoms, 12 k-points, with a search for the band edges over many further k-points): 30 s on 16 vCPUs (AMD EPYC).", "Together these used 34 vCPU-minutes."]}}